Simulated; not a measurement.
{"formula": "CeFe4Sb12", "space_group": "Im-3", "property": "Mössbauer parameters", "of": {"nucleus": "121Sb"}, "method": {"name": "r²SCAN", "program": "dft", "known_error": "In our tests its isomer shifts missed 16 measured ones by 0.5 mm/s on average, and its quadrupole couplings missed 83 measured ones of various elements, three of them Sb's, by 10% in the median."}, "notes": ["The parameters are for atoms at rest. Velocities are for the γ ray of 37.13 keV. The coupling is eQVzz, for the ground level's tabulated quadrupole moment Q of −543 mb (Stone, IAEA, INDC(NDS)-0833, 2021).", "The hyperfine field rests on the calculated magnetic order, leaves out its orbital and dipolar parts, and isn't given as a value. At Sb in Pd₂MnSb it was 15% too large (Phys. Rev. C 13, OSTI 7362589).", "The isomer shift is against InSb, from the density at the nucleus by a straight line that is fitted to the measured shifts of 16 sites. In our tests that line put InSb itself at +0.47 mm/s, and not at zero. How well it ranks similar crystals hasn't been tested.", "Spin–orbit coupling is left out, which can move the gradients at and beside Ce and Sb. In our tests it moved some heavy elements' by next to nothing, and Bi's in Bi₂Se₃ by over half.", "The gradients are those of the magnetic state, whose order, uneven filling of the orbitals or slight distortion can give a site a gradient or an asymmetry that the structure's symmetry forbids.", "A range runs over a site's atoms, which the magnetic state makes differ.", "The remaining notes are on the crystal's structure and ground state.", "r²SCAN leaves the 4f electron of trivalent Ce at the Fermi level, which can make an insulator a metal. A partly filled 4f shell has several states in r²SCAN, and a calculation can end in one that is up to 0.1 eV per atom above the lowest. r²SCAN puts the magnetic metals Cr, Fe and Co too low in energy beside many of their compounds, so one that has been made can seem unstable, most of all where that element is among its competing phases.", "r²SCAN can give a metal moments that are too large, or that the real one lacks, and can choose the wrong order."], "caution": "The crystal's structure or ground state is in some doubt; see the notes after the results.", "structure": {"cell": {"a": 9.136}, "sites": [["Ce", "2a", 0, 0, 0], ["Fe", "8c", 0.25, 0.25, 0.25], ["Sb", "24g", 0, 0.1617, 0.3356]], "relaxed_in": "r²SCAN", "starting_structure": "a calculated one from the Materials Project"}, "values": {"sites": {"Sb": {"isomer_shift_mm_per_s": {"from": -0.53, "to": -0.45}, "quadrupole_coupling_mm_per_s": {"from": 7.48, "to": 9.46}, "Vzz_1e21_V_per_m2": {"from": -21.6, "to": -17.1}, "asymmetry": {"from": 0.32, "to": 0.37}, "Vzz_axis": "along ⟨100⟩", "contact_hyperfine_field_T": null}}}, "ground_state": {"method": "r²SCAN", "program": "dft", "energy_above_hull_meV_per_atom": 47, "magnetic_order": "ferrimagnetic"}, "notes_on_the_results": {"notes": ["At Sb the calculation gives a contact hyperfine field of −16.8 to −6.8 T, counted as positive along the crystal's net spin moment.", "By Löwdin's projections, Sb's valence shell holds 1.68 s and 3.31 p electrons, of which the p orbital along the axis of Vzz holds 1.22 electrons, and the two across it 1.05 each on average. These counts move charge from anions to cations, so they compare only between sites with like neighbours, and to about 0.03 electron. In our tests an imbalance of under 0.2 electron followed the gradient poorly. In a few test crystals an s electron was worth about −19 mm/s of shift, and a p electron +1.", "The remaining notes are on the crystal's structure and ground state.", "In its magnetic order, a distortion shifts atoms by up to 0.02 Å, which is averaged out in the structure that is given."]}, "run_times": {"this_property": ["r²SCAN single point with electric field gradients, 2 runs (17 atoms, spin-polarised): 4.3 min (256 k-points) and 4.9 min (500 k-points) on 16 vCPUs (AMD EPYC).", "r²SCAN single point (17 atoms, 256 k-points, spin-polarised): 3.5 min on 16 vCPUs (AMD EPYC).", "Together these used 3.4 vCPU-hours."]}}